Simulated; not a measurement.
{"formula": "LaMg3Al2", "space_group": "Immm", "property": "plasma frequency and Fermi velocity", "method": {"name": "r²SCAN", "program": "The DFT code and BoltzTraP2 26.3.1", "known_error": "In our tests on 28 metals, its plasma frequencies missed the measured ones by 13% in the median and were mostly too high, most of all in the magnets Fe and FeSn, at 1.7 and 2.6 times the measured."}, "notes": ["BoltzTraP2 interpolated the bands from 313 irreducible k-points. The sums over the Fermi surface are at 300 K, without spin–orbit coupling. The plasma frequency is Drude's, unscreened. All electrons are taken to have one mean free path λ, which isn't calculated. Correlations that make electrons heavier are left out."], "structure": {"cell": {"a": 4.689, "b": 8.497, "c": 14.692}, "sites": [["La", "4i", 0, 0, 0.1329], ["Mg", "4g", 0, 0.3329, 0], ["Mg", "8l", 0, 0.1937, 0.3339], ["Al", "4h", 0, 0.3512, 0.5], ["Al", "4j", 0.5, 0, 0.3045]], "relaxed_in": "r²SCAN", "starting_structure": "a calculated one from the Alexandria database"}, "values": {"plasma_frequency_eV": 2.4, "rms_fermi_velocity_1e5_m_per_s": 4.79, "resistivity_times_mean_free_path_1e-16_ohm_m2": 43.7, "lowest_plasma_frequency_eV": 2.32, "highest_plasma_frequency_eV": 2.47, "resistivity_times_mean_free_path_along_best_axis_1e-16_ohm_m2": 41.3, "resistivity_times_mean_free_path_along_worst_axis_1e-16_ohm_m2": 45.7}, "ground_state": {"method": "r²SCAN", "program": "dft", "energy_above_hull_meV_per_atom": 88, "magnetic_order": "none"}, "notes_on_the_results": {"notes": ["The plasma frequency is 2.47 eV along b, 2.39 along c and 2.32 along a, with a root mean square of 2.40. On their own k-mesh, these sums have 0.23 states per eV and atom at the Fermi level.", "The resistivity times λ is 41.3 × 10⁻¹⁶ Ω m² along b, 44.3 along a and 45.7 along c, with a harmonic mean of 43.7."]}, "run_times": {"this_property": ["r²SCAN single point with band energies, 5 runs (12 atoms, 192 k-points): from 9 s (bands at 51 k-points) to 22 s (bands at 320 k-points) on 16 vCPUs (AMD EPYC), summing to 83 s.", "BoltzTraP2, band interpolation and Boltzmann transport, 3 runs (12 atoms, 7 bands): from 2 s (51 irreducible k-points) to 4 s (135 irreducible k-points) on 4 vCPUs (AMD EPYC), summing to 9 s.", "Together these used 23 vCPU-minutes."]}}